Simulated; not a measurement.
{"formula": "Al7BN8", "space_group": "Cm", "property": "a dopant's or impurity's charge states, levels and formation energy", "of": {"defect": "Bi on Al's site", "site": ["Al", "4b", 0.2637, 0.2519, 0.5113]}, "series": ["Guests on Al's site in Al7BN8 (Cm)", "Bi on Al's site in different crystals"], "results": {"r²SCAN": {"method": {"name": "r²SCAN supercell at one k-point, searched from several starting structures in PBEsol, corrected for its size, and set against HSE06's band edges, with the energies of the states that are stable or nearly so from a larger supercell of 240 atoms", "program": "VASP 6.6.1 for the supercells and the alignment of the band edges, and our DFT code for the host's permittivities, gap in HSE06 and competing phases, with our own scripts for the search, the relaxations and the size correction", "known_error": "As it's run here, against 16 measured levels of s and p elements on a site (12 in Si or Ge), this method was 0.09 eV off on average, or 7% of the gap (34% at worst), where guessing mid-gap is 31% off. That passed our mark. It gave no value for 2 more. The tests of the method as it's run here weren't blind: the calculation, and our rules for which values count, were refined after results on those cases had been seen, though nothing was fitted to them. Formation energies were checked only for 8 interstitial 3d metals in Si, and were 0.43 eV (16%) from measured ones on average, and mostly too low.", "formation_energies": "They are VASP's, all lowered by 0.08 eV, which is our DFT code's difference from it on single points at a charge of 0, each with its own elements. That is because VASP's PAW files here are lighter."}, "values": {"host_band_gap_in_HSE06_eV": 5.08, "stable_charges": [2, 1, 0, -1, -2], "transition_levels": [{"charges": "+2/+1", "above_valence_band_eV": 1.62, "below_conduction_band_eV": 3.47}, {"charges": "+1/0", "above_valence_band_eV": 2.12, "below_conduction_band_eV": 2.97}, {"charges": "0/-1", "above_valence_band_eV": 4.49, "below_conduction_band_eV": 0.59}, {"charges": "-1/-2", "above_valence_band_eV": 4.73, "below_conduction_band_eV": 0.35}], "formation_energy_with_fermi_level_at_valence_band_top_eV": {"+2": 1.24, "+1": 2.86, "0": 4.97, "-1": 9.47, "-2": 14.2, "-3": 19.7, "-4": 25.34}, "formation_energy_with_fermi_level_in_mid_gap_eV": 4.97, "growth_for_these_energies": {"favours_the_defect": "most", "chemical_potentials_from_elements_at_0_K_eV": {"Bi": 0.0, "Al": -2.23}, "in_equilibrium_with": ["the phases into which the crystal would decompose, in its place", "elemental Bi", "N₂ gas at 1000 K and 1 bar", "solid AlN from the Materials Project"]}, "unpaired_electrons": {"+2": 0, "+1": 1, "0": 0, "-1": 1, "-2": 0}, "capture_of_a_carrier": {"charge_before": 1, "captures": "electron", "zero_phonon_line_eV": 2.97, "relaxation_energy_eV": 0.74, "mean_phonon_energy_meV": 89, "huang_rhys_factor": 8.2, "classical_barrier_to_nonradiative_capture_eV": 1.69, "emission_peak_if_radiative_eV": 2.23, "emission_width_at_300_K_eV": 0.62}}, "bader_charges": {"method": "Bader's partition of r²SCAN's density in our DFT code, on VASP's structures and spins, in units of e. They are usually much smaller than formal charges.", "by_the_cell's_charge": {"+2": {"guest": 1.93, "atom_that_it_replaces": 2.5, "nearest_neighbours": [{"element": "N", "count": 4, "mean_charge": -1.97, "in_the_perfect_crystal": -2.46}]}, "+1": {"guest": 1.68, "atom_that_it_replaces": 2.5, "nearest_neighbours": [{"element": "N", "count": 4, "mean_charge": -2.1, "in_the_perfect_crystal": -2.46}]}, "0": {"guest": 1.49, "atom_that_it_replaces": 2.5, "nearest_neighbours": [{"element": "N", "count": 4, "mean_charge": -2.22, "in_the_perfect_crystal": -2.46}]}, "−1": {"guest": 1.01, "atom_that_it_replaces": 2.5, "nearest_neighbours": [{"element": "N", "count": 4, "mean_charge": -2.26, "in_the_perfect_crystal": -2.46}]}, "−2": {"guest": 0.68, "atom_that_it_replaces": 2.5, "nearest_neighbours": [{"element": "N", "count": 4, "mean_charge": -2.29, "in_the_perfect_crystal": -2.46}]}}}, "second_code": {"method": "Our DFT code repeated the stable states in r²SCAN as single points on VASP's structures and spins, with its own PAW files and its own energies of the elements. It then searched each for a lower electronic state, with the spin free and the atoms held. The structures, the band edges, any change in a larger supercell and any hydrogen-like estimate are taken from the first calculation, so those aren't checked.", "levels_above_valence_band": {"(+2/+1)": {"VASP_eV": 1.62, "dft_eV": 1.69, "difference_as_percent_of_the_gap": 1.4}, "(+1/0)": {"VASP_eV": 2.12, "dft_eV": 2.13, "difference_as_percent_of_the_gap": 0.2}, "(0/−1)": {"VASP_eV": 4.49, "dft_eV": 4.49, "difference_as_percent_of_the_gap": -0.2}, "(−1/−2)": {"VASP_eV": 4.73, "dft_eV": 4.71, "difference_as_percent_of_the_gap": -0.5}}, "formation_energy_from_the_elements_in_mid_gap": {"VASP_eV": 7.28, "dft_eV": 7.2, "difference_as_percent": -1.0}, "search_by_charge": {"+2": "It found no state more than 0.05 eV lower.", "+1": "It found no state more than 0.05 eV lower.", "0": "It found no state more than 0.05 eV lower.", "−1": "It found no state more than 0.05 eV lower.", "−2": "It found no state more than 0.05 eV lower."}}, "g0w0": {"method": "Our DFT code ran G₀W₀ from r²SCAN, without spin–orbit coupling, on the host's own cell, with a k-mesh of 3×3×3, and on the defect's closed shells, with the supercell's 96 sites and one k-point. A closed shell's quasiparticle gives the level with the atoms held, and our own code corrects that for the cell's size, taking its charge as a point. VASP's energy of the relaxation that follows is added where an electron leaves, and subtracted where one arrives. A level that takes several electrons at once is the mean of its steps. These levels weren't converged in the cell's size or checked against measurements, and a d or f level can depend strongly on the functional from which G₀W₀ starts.", "host's_gap_eV": 5.84, "levels": {"(+2/+1)": {"r²SCAN's_level_as_percent_of_HSE06's_gap": 32, "G₀W₀'s_level_above_its_valence_band_eV": 1.89, "as_percent_of_its_gap": 32, "steps": [{"from_charge": 2, "to_charge": 1, "G₀W₀'s_level_with_the_atoms_held_eV": 2.91, "r²SCAN's_relaxation_energy_eV": 1.05, "change_in_a_larger_supercell_eV": 0.03}]}, "(+1/0)": {"r²SCAN's_level_as_percent_of_HSE06's_gap": 42, "G₀W₀'s_level_above_its_valence_band_eV": 2.29, "as_percent_of_its_gap": 39, "steps": [{"from_charge": 0, "to_charge": 1, "G₀W₀'s_level_with_the_atoms_held_eV": 1.69, "r²SCAN's_relaxation_energy_eV": 0.66, "change_in_a_larger_supercell_eV": -0.06}]}, "(0/−1)": {"r²SCAN's_level_as_percent_of_HSE06's_gap": 88, "G₀W₀'s_level_above_its_valence_band_eV": 4.83, "as_percent_of_its_gap": 83, "steps": [{"from_charge": 0, "to_charge": -1, "G₀W₀'s_level_with_the_atoms_held_eV": 5.88, "r²SCAN's_relaxation_energy_eV": 0.89, "change_in_a_larger_supercell_eV": -0.16}]}, "(−1/−2)": {"r²SCAN's_level_as_percent_of_HSE06's_gap": 93, "G₀W₀'s_level_above_its_valence_band_eV": 4.96, "as_percent_of_its_gap": 85, "steps": [{"from_charge": -2, "to_charge": -1, "G₀W₀'s_level_with_the_atoms_held_eV": 4.24, "r²SCAN's_relaxation_energy_eV": 0.91, "change_in_a_larger_supercell_eV": -0.18}]}}}}, "HSE06": {"method": {"name": "HSE06 supercell at one k-point, with the atoms relaxed from where r²SCAN left them after a search in PBEsol, and corrected for its size, with r²SCAN's changes of energy in a larger supercell of 240 atoms", "program": "Our DFT code, after the semilocal runs in VASP 6.6.1, with our own scripts for the search, the relaxations and the size correction", "known_error": "As it's run here, against 18 measured levels of s and p elements on a site (13 in Si or Ge), this method was 0.08 eV off on average, or 9% of the gap (36% at worst), and mostly too high, where guessing mid-gap is 32% off. That passed our mark. The tests of the method as it's run here weren't blind: the calculation, and our rules for which values count, were refined after results on those cases had been seen, though nothing was fitted to them."}, "values": {"host_band_gap_eV": 5.04, "stable_charges": [2, 1, 0, -1, -2], "transition_levels": [{"charges": "+2/+1", "above_valence_band_eV": 1.72, "below_conduction_band_eV": 3.33}, {"charges": "+1/0", "above_valence_band_eV": 1.99, "below_conduction_band_eV": 3.05}, {"charges": "0/-1", "above_valence_band_eV": 4.38, "below_conduction_band_eV": 0.66}, {"charges": "-1/-2", "above_valence_band_eV": 4.57, "below_conduction_band_eV": 0.47}], "capture_of_a_carrier": {"charge_before": 1, "captures": "electron", "zero_phonon_line_eV": 3.05, "relaxation_energy_eV": 0.79, "mean_phonon_energy_meV": 90, "huang_rhys_factor": 8.8, "classical_barrier_to_nonradiative_capture_eV": 1.6, "emission_peak_if_radiative_eV": 2.26, "emission_width_at_300_K_eV": 0.65}}}, "DD-RSH-CAM": {"method": {"name": "DD-RSH-CAM supercell at one k-point, with the atoms relaxed from where r²SCAN left them after a search in PBEsol, and corrected for its size, with r²SCAN's changes of energy in a larger supercell of 240 atoms", "program": "Our DFT code, after the semilocal runs in VASP 6.6.1, with our own scripts for the search, the relaxations and the size correction", "known_error": "As it's run here, against 16 measured levels of s and p elements on a site (13 in Si or Ge), this method was 0.10 eV off on average, or 10% of the gap (42% at worst), and mostly too high, where guessing mid-gap is 31% off. That passed our mark. It gave no value for 2 more. The tests of the method as it's run here weren't blind: the calculation, and our rules for which values count, were refined after results on those cases had been seen, though nothing was fitted to them."}, "values": {"host_band_gap_eV": 5.89, "stable_charges": [2, 1, 0, -1, -2], "transition_levels": [{"charges": "+2/+1", "above_valence_band_eV": 2.21, "below_conduction_band_eV": 3.68}, {"charges": "+1/0", "above_valence_band_eV": 2.62, "below_conduction_band_eV": 3.28}, {"charges": "0/-1", "above_valence_band_eV": 4.95, "below_conduction_band_eV": 0.95}, {"charges": "-1/-2", "above_valence_band_eV": 5.18, "below_conduction_band_eV": 0.71}], "capture_of_a_carrier": {"charge_before": 1, "captures": "electron", "zero_phonon_line_eV": 3.28, "relaxation_energy_eV": 0.82, "mean_phonon_energy_meV": 91, "huang_rhys_factor": 9.1, "classical_barrier_to_nonradiative_capture_eV": 1.84, "emission_peak_if_radiative_eV": 2.46, "emission_width_at_300_K_eV": 0.66}}}}, "agreement": "The functionals r²SCAN, HSE06 and DD-RSH-CAM agree that this defect can turn positive (a donor level) or negative (an acceptor level), and that it is stable at a charge of +2, +1, 0, −1 and −2. A level counts here however deep it is, and needn't dope the crystal. Of the levels that can be compared, (+2/+1) differs most: r²SCAN, HSE06 and DD-RSH-CAM put it 32%, 34% and 38% of the way up their gaps, and differ by 6% of the gap. These results aren't independent: the hybrids start from r²SCAN's structures and spins, or from each other's, and try no other charge, and r²SCAN takes HSE06's band edges.", "formation_energy_from_the_elements_in_mid_gap": {"about": "The guest comes from its element at 0 K, and any atom that it replaces returns to its own, so no compound limits their chemical potentials. The Fermi level is in the middle of HSE06's gap, and each method has its own lowest charge there. The elements have r²SCAN's structures and magnetic orders in each method, but for weak moments and moves worth under 0.05 eV, and any change that r²SCAN found in a larger supercell is added in each. Unless it's noted otherwise, the r²SCAN and rev-vdW-DF2 values are VASP's, shifted by our DFT code's difference from it on single points in r²SCAN. The HSE06 value comes from the same code and supercells as its levels, with no dispersion forces. The rev-vdW-DF2 value comes from single points in VASP on r²SCAN's structures and spins, at each charge within 0.5 eV of the lowest in r²SCAN. HSE06's and rev-vdW-DF2's formation energies haven't been checked against measurements.", "r²SCAN": {"program": "VASP, shifted towards our DFT code", "charge": 0, "energy_eV": 7.2}, "HSE06": {"program": "our DFT code", "charge": 0, "energy_eV": 7.15, "by_charge_with_fermi_level_at_valence_band_top_eV": {"+2": 3.44, "+1": 5.16, "0": 7.15, "−1": 11.53, "−2": 16.11}}, "rev-vdW-DF2": {"program": "VASP, shifted towards our DFT code", "charge": 0, "energy_eV": 7.01}, "agreement": {"on_the_sign": "they agree", "spread_eV": 0.19, "spread_as_percent_of_the_mean_size": 3}}, "explaining_quantities": {"about": "These are for the first supercell, and the charges that came out stable, except those whose energy is only an estimate. Each functional relaxes from the last one's structure, and stops once it's predicted to gain under 8 meV more (16 in r²SCAN, after its first step), so distances may be a few hundredths of an Å off its own minimum, or still the last one's. One k-point can split bonds that should be equal, by as much as 6% for a soft centre in a narrow gap, and so a splitting of that size doesn't show a real distortion. A guest's move off its site may be false too. Orbitals are Kohn–Sham ones at the supercell's one k-point, which misses the band edges, and count from that functional's own valence-band top with no correction for the cell's charge, so they aren't transition levels. The nearest atoms needn't all be bonded.", "host_band_edges_on_r²SCAN's_structure_with_the_mean_potentials_aligned": {"r²SCAN": {"valence_band_top_eV": 0.0, "conduction_band_bottom_eV": 4.35}, "HSE06": {"valence_band_top_eV": -0.65, "conduction_band_bottom_eV": 4.43}}, "host_static_permittivity_in_r²SCAN_principal_values": [8.9, 9.5, 9.6], "r²SCAN": {"moments_and_shares": "within VASP's atomic spheres", "nearest_atoms_of_the_replaced_atom_Å": {"N": [1.84, 1.86, 1.91, 1.92]}, "by_charge": {"+2": {"no_atom_moved_in_this_functional": true, "nearest_atoms_Å": {"N": [2.06, 2.07, 2.1, 2.12]}, "guest_off_its_site_Å": 0.03, "largest_move_of_a_host_atom_Å": 0.22, "the_cell's_moment_μB": 0, "highest_filled_orbital": {"eV": -0.25, "percent_on_the_guest": 0}, "lowest_empty_orbital": {"eV": 2.0, "percent_on_the_guest": 24}}, "+1": {"nearest_atoms_Å": {"N": [2.09, 2.15, 2.24, 2.25]}, "guest_off_its_site_Å": 0.13, "largest_move_of_a_host_atom_Å": 0.6, "the_cell's_moment_μB": 1, "moment_on_the_guest_μB": 0.09, "highest_filled_orbital": {"eV": 1.19, "percent_on_the_guest": 23}, "lowest_empty_orbital": {"eV": 1.99, "percent_on_the_guest": 24}}, "0": {"nearest_atoms_Å": {"N": [2.14, 2.16, 2.29, 2.4]}, "guest_off_its_site_Å": 0.17, "largest_move_of_a_host_atom_Å": 0.7, "the_cell's_moment_μB": 0, "highest_filled_orbital": {"eV": 1.46, "percent_on_the_guest": 22}, "lowest_empty_orbital": {"eV": 4.45, "percent_on_the_guest": 42}}, "-1": {"nearest_atoms_Å": {"N": [2.19, 2.27, 2.31, 2.38]}, "guest_off_its_site_Å": 0.24, "largest_move_of_a_host_atom_Å": 0.69, "the_cell's_moment_μB": 1, "moment_on_the_guest_μB": 0.23, "highest_filled_orbital": {"eV": 3.27, "percent_on_the_guest": 40}, "lowest_empty_orbital": {"eV": 4.29, "percent_on_the_guest": 40}}, "-2": {"nearest_atoms_Å": {"N": [2.19, 2.28, 2.37, 2.39]}, "guest_off_its_site_Å": 0.26, "largest_move_of_a_host_atom_Å": 0.67, "the_cell's_moment_μB": 0, "highest_filled_orbital": {"eV": 3.16, "percent_on_the_guest": 30}, "lowest_empty_orbital": {"eV": 4.72, "percent_on_the_guest": 39}}}}, "HSE06": {"moments_and_shares": "Hirshfeld's and Voronoi's, in our DFT code", "nearest_atoms_of_the_replaced_atom_Å": {"N": [1.84, 1.86, 1.91, 1.92]}, "by_charge": {"+2": {"nearest_atoms_Å": {"N": [2.04, 2.05, 2.07, 2.08]}, "guest_off_its_site_Å": 0.03, "largest_move_of_a_host_atom_Å": 0.18, "the_cell's_moment_μB": 0, "highest_filled_orbital": {"eV": -0.27, "percent_on_the_guest": 0}, "lowest_empty_orbital": {"eV": 3.2, "percent_on_the_guest": 23}}, "+1": {"nearest_atoms_Å": {"N": [2.09, 2.1, 2.22, 2.23]}, "guest_off_its_site_Å": 0.13, "largest_move_of_a_host_atom_Å": 0.6, "the_cell's_moment_μB": 1, "moment_on_the_guest_μB": 0.17, "highest_filled_orbital": {"eV": 1.44, "percent_on_the_guest": 21}, "lowest_empty_orbital": {"eV": 2.89, "percent_on_the_guest": 20}}, "0": {"nearest_atoms_Å": {"N": [2.12, 2.14, 2.26, 2.4]}, "guest_off_its_site_Å": 0.18, "largest_move_of_a_host_atom_Å": 0.72, "the_cell's_moment_μB": 0, "highest_filled_orbital": {"eV": 1.61, "percent_on_the_guest": 18}, "lowest_empty_orbital": {"eV": 5.14, "percent_on_the_guest": 22}}, "-1": {"nearest_atoms_Å": {"N": [2.14, 2.26, 2.27, 2.41]}, "guest_off_its_site_Å": 0.22, "largest_move_of_a_host_atom_Å": 0.7, "the_cell's_moment_μB": 1, "moment_on_the_guest_μB": 0.27, "highest_filled_orbital": {"eV": 3.67, "percent_on_the_guest": 24}, "lowest_empty_orbital": {"eV": 5.07, "percent_on_the_guest": 22}}, "-2": {"nearest_atoms_Å": {"N": [2.17, 2.24, 2.38, 2.41]}, "guest_off_its_site_Å": 0.27, "largest_move_of_a_host_atom_Å": 0.69, "the_cell's_moment_μB": 0, "highest_filled_orbital": {"eV": 3.52, "percent_on_the_guest": 19}, "lowest_empty_orbital": {"eV": 5.53, "percent_on_the_guest": 17}}}}, "DD-RSH-CAM": {"moments_and_shares": "Hirshfeld's and Voronoi's, in our DFT code", "nearest_atoms_of_the_replaced_atom_Å": {"N": [1.84, 1.86, 1.91, 1.92]}, "by_charge": {"+2": {"nearest_atoms_Å": {"N": [2.03, 2.04, 2.07, 2.08]}, "guest_off_its_site_Å": 0.03, "largest_move_of_a_host_atom_Å": 0.18, "the_cell's_moment_μB": 0, "highest_filled_orbital": {"eV": -0.28, "percent_on_the_guest": 0}, "lowest_empty_orbital": {"eV": 4.29, "percent_on_the_guest": 23}}, "+1": {"nearest_atoms_Å": {"N": [2.09, 2.1, 2.22, 2.24]}, "guest_off_its_site_Å": 0.13, "largest_move_of_a_host_atom_Å": 0.61, "the_cell's_moment_μB": 1, "moment_on_the_guest_μB": 0.15, "highest_filled_orbital": {"eV": 1.53, "percent_on_the_guest": 22}, "lowest_empty_orbital": {"eV": 3.96, "percent_on_the_guest": 20}}, "0": {"nearest_atoms_Å": {"N": [2.11, 2.14, 2.25, 2.42]}, "guest_off_its_site_Å": 0.17, "largest_move_of_a_host_atom_Å": 0.72, "the_cell's_moment_μB": 0, "highest_filled_orbital": {"eV": 1.77, "percent_on_the_guest": 19}, "lowest_empty_orbital": {"eV": 6.06, "percent_on_the_guest": 22}}, "-1": {"nearest_atoms_Å": {"N": [2.15, 2.25, 2.28, 2.42]}, "guest_off_its_site_Å": 0.23, "largest_move_of_a_host_atom_Å": 0.71, "the_cell's_moment_μB": 1, "moment_on_the_guest_μB": 0.27, "highest_filled_orbital": {"eV": 3.81, "percent_on_the_guest": 26}, "lowest_empty_orbital": {"eV": 5.97, "percent_on_the_guest": 22}}, "-2": {"nearest_atoms_Å": {"N": [2.17, 2.23, 2.41, 2.42]}, "guest_off_its_site_Å": 0.29, "largest_move_of_a_host_atom_Å": 0.7, "the_cell's_moment_μB": 0, "highest_filled_orbital": {"eV": 3.77, "percent_on_the_guest": 21}, "lowest_empty_orbital": {"eV": 6.47, "percent_on_the_guest": 17}}}}}, "structure": {"host": {"relaxed_in": "r²SCAN", "relaxed_by": "our DFT code", "cell": {"a": 9.766, "b": 6.092, "c": 7.183, "beta": 132.7}, "sites": [["Al", "2a", 0, 0, 0], ["Al", "2a", 0.0951, 0, 0.6771], ["Al", "2a", 0.5158, 0, 0.004], ["Al", "4b", 0.2637, 0.2519, 0.5113], ["Al", "4b", 0.3422, 0.2447, 0.1726], ["B", "2a", 0.5887, 0, 0.6741], ["N", "2a", 0.3234, 0, 0.0039], ["N", "2a", 0.4203, 0, 0.671], ["N", "2a", 0.7938, 0, 0.9766], ["N", "2a", 0.9055, 0, 0.6749], ["N", "4b", 0.0727, 0.2707, 0.5221], ["N", "4b", 0.1504, 0.2458, 0.1743]], "starting_structure": "an ordered model of a disordered alloy, made by putting other elements into a structure from the Materials Project or the Crystallography Open Database and relaxing it with the learned potential PET-OMat"}, "defect_in_r²SCAN": {"supercell_vectors_Å": [[9.766, 0.0, 0.005], [4.883, -9.137, 0.003], [-0.018, 0.0, -10.558]], "the_16_nearest_atoms_from_the_guest_by_charge_Å": {"+2": [["N", 0.67, 1.69, 0.96], ["N", 0.65, -0.02, -1.97], ["N", 0.83, -1.68, 0.94], ["N", -2.12, 0.14, 0.04], ["N", 2.94, -0.11, 0.07], ["B", 2.48, -1.56, 0.89], ["Al", -0.07, 1.58, 2.67], ["Al", -2.51, -1.58, 0.91], ["Al", 0.06, -1.55, 2.69], ["Al", 2.53, 1.58, 0.9], ["B", -2.54, 1.6, 0.9], ["Al", 0.0, 3.14, -0.01], ["Al", -0.01, -3.14, -0.01], ["Al", 2.55, -0.02, -1.84], ["Al", -2.55, 0.04, -1.88], ["Al", 0.07, 1.59, -2.75]], "+1": [["N", 0.56, 1.79, 0.92], ["N", 0.54, 0.06, -2.08], ["N", -2.23, 0.24, -0.01], ["N", 0.78, -1.84, 1.02], ["N", 2.9, 0.34, -0.22], ["Al", -0.18, 1.62, 2.6], ["Al", 2.41, 1.73, 0.81], ["Al", -0.07, -1.54, 2.67], ["Al", -2.63, -1.45, 0.84], ["Al", -0.15, -3.12, -0.04], ["Al", 2.43, 0.13, -1.96], ["Al", -0.18, -1.49, -2.81], ["Al", -0.1, 3.19, -0.06], ["B", 2.25, -1.97, 1.11], ["B", -2.64, 1.61, 0.81], ["Al", -2.61, 0.11, -1.9]], "0": [["N", 0.56, 1.86, 0.9], ["N", 0.54, 0.15, -2.09], ["N", -2.26, 0.32, -0.04], ["N", 0.86, -1.94, 1.11], ["N", 2.94, 0.43, -0.25], ["Al", -2.61, -1.36, 0.82], ["Al", -0.04, -1.51, 2.67], ["Al", -0.12, -3.07, -0.02], ["Al", -0.16, 1.67, 2.58], ["Al", 2.4, 1.79, 0.8], ["Al", 2.41, 0.2, -1.96], ["Al", -0.16, -1.41, -2.8], ["B", -2.66, 1.65, 0.76], ["Al", -2.61, 0.18, -1.9], ["Al", -0.1, 3.24, -0.07], ["B", 2.27, -2.01, 1.16]], "-1": [["N", 0.64, 0.26, -2.08], ["N", -2.22, 0.5, 0.02], ["N", 0.63, 2.01, 0.95], ["N", 0.95, -1.85, 1.15], ["Al", -2.49, -1.25, 0.8], ["Al", -0.08, -2.9, -0.01], ["Al", -0.11, -1.3, -2.72], ["Al", 0.04, -1.39, 2.69], ["N", 3.05, 0.55, -0.22], ["Al", -2.5, 0.27, -1.84], ["Al", -0.09, 1.78, 2.59], ["Al", 2.49, 0.3, -1.92], ["Al", 2.44, 1.88, 0.83], ["B", 2.36, -1.89, 1.19], ["B", -2.6, 1.79, 0.8], ["Al", 0.04, 1.82, -2.77]], "-2": [["N", 0.71, 0.28, -2.05], ["N", -2.19, 0.63, 0.1], ["N", 0.69, 2.05, 0.98], ["N", 1.02, -1.83, 1.16], ["Al", -2.4, -1.24, 0.73], ["Al", -0.05, -2.87, 0.01], ["Al", -0.08, -1.28, -2.68], ["Al", -2.39, 0.21, -1.77], ["Al", 0.09, -1.35, 2.7], ["Al", -0.03, 1.81, 2.6], ["Al", 2.56, 0.32, -1.87], ["N", 3.14, 0.56, -0.18], ["Al", 2.49, 1.88, 0.85], ["B", 2.42, -1.85, 1.2], ["B", -2.55, 1.88, 0.86], ["Al", 0.1, 1.83, -2.74]]}}}, "notes": {"on all the methods": ["Charges from +2 to −4 were calculated, in a supercell of 96 atoms whose images lie 9.8 Å apart. There, at one mean-value k-point, away from Γ, VASP relaxed 163 defect structures with PBEsol, and then, with r²SCAN, the best at each charge that the defect held. A relaxation stops, often at its first step in the second functional, once it is predicted to gain under 4 meV more in the first or 8 meV in the second (16 after its first step), and that gain is counted. One that runs out of steps may have up to 50 meV left. The size correction (after Kumagai and Oba) uses a static permittivity of 8.9 to 9.6 by axis. Of the structures in PBEsol, 44 began from random distortions on the reported site, at charges of +2, +1, 0, −1 and −2. Where PBEsol left other forms near the best there, the lowest few were relaxed in r²SCAN too. That stage, with its finds carried to nearby charges, lowered the first supercell's own state by 0.53 eV at −2, 0.79 eV at −3 and 0.45 eV at −4. Since the first supercell's size can decide between close structures, one more of them, at a charge of −2, was relaxed in r²SCAN in a larger one too. So was one that came of relaxing a winner's structure at a nearby charge in the first supercell, at a charge of −4. For the charge −2 such a structure lies 0.53 eV (10% of HSE06's gap) below the earlier choice there, and 0.04 eV above it in the first supercell. It takes that one's place in both cells. A structure that was replaced didn't go on to the hybrids, in which it could be the lower. Each of three sites of Al had its own search through the charges. The numbers here are for the site Al4, on which the defect costs least in r²SCAN, to within 0.05 eV, at a charge of 0. Of the five sites that Al has, only three were calculated.", "Spin–orbit coupling is left out, and could move a level in the 6p shell of Bi by half an eV or more, though hardly one in its 6s shell.", "The levels on the other sites are only for information, and are from r²SCAN's energies in the first supercell, counted from HSE06's valence-band top. On Al5 it costs 0.20 eV more in mid-gap, and has (+2/+1) at 1.77 eV; (+1/0) at 2.57 eV; (0/−1) at 4.33 eV; (−1/−2) at 4.62 eV. On Al3 it costs 0.52 eV more in mid-gap, and has (+2/+1) at 1.75 eV; (+1/0) at 2.29 eV; (0/−2) at 4.93 eV.", "Only the nearest neighbours are listed, so longer bonds may be left out.", "An element's sites are numbered in the order in which the structure lists them.", "Every value leaves out spin–orbit coupling, which in r²SCAN hardly changes the host's gap.", "The host was relaxed with its symmetry kept. On a coarser k-mesh that both codes took, VASP's gap with the supercell's PAW files differs from our DFT code's in HSE06 by −0.005 eV (−0.1%), and in DD-RSH-CAM by −0.019 eV (−0.3%).", "DD-RSH-CAM's share of exact exchange comes from the electronic permittivity in r²SCAN, and wasn't made self-consistent. Fitted to the screening in the random-phase approximation on r²SCAN's bands, its inverse range is 1.45 Å⁻¹.", "The search can still miss a lower structure. In 91 settled defects of a random sample, twelve further random starting structures at each charge that they held lowered the least energy at some Fermi level by over 0.1 eV in 11, in r²SCAN's first supercell. The median of those falls was 0.4 eV (17% of the gap), and the largest 1.9 eV. Counting unstable charges too, 27 of 424 states fell by over 0.1 eV. This record's values include no such further random structures.", "At a charge of −4, the stage with random starts replaced the search's earlier state, for a gain of under 0.5 eV. That earlier state didn't go on to any larger supercell or hybrid, where it could be the lower. ", "To scale any error here, 0.1 eV is 2% of this crystal's gap in HSE06. The tests and other runs of ours that the methods' notes cite mostly used earlier builds of the programs."], "on r²SCAN": ["Aligned by the mean electrostatic potential, HSE06's valence-band top lies 0.65 eV below r²SCAN's, and its conduction-band bottom 0.08 eV above r²SCAN's, whose gap is 4.35 eV with the supercell's settings. Unless it is said below, a deep level stays put while those edges move, so its depth changes by that edge's shift.", "With r²SCAN, VASP also relaxed the states that are stable or nearly so in a larger supercell, of 240 atoms whose images lie 14.4 Å apart, and corrected them likewise. That changed their energies by −0.11 eV at +2, −0.08 eV at +1, −0.14 eV at 0, −0.30 eV at −1, −0.48 eV at −2 and −0.26 eV at −3. The results include those changes, while the structures and the relaxation that follows a capture are the first cell's. Any other charge takes the change of the nearest one that was repeated, or of that one's earlier structure where the larger cell chose another. Counting from the valence-band top, and with the structures that the larger cell chose, the first cell alone gave (+2/+1) at 1.59 eV; (+1/0) at 2.18 eV; (0/−1) at 4.66 eV; (−1/−2) at 4.91 eV. A still larger cell might move (0/−1), (−1/−2) and the formation energy by up to as much again, either way.", "At a charge of +2, it has 4 N at 2.06 to 2.12 Å, where Al had 4 N at 1.84 to 1.92 Å. At a charge of +1, with one unpaired electron and 83% of the atoms' spin on four N and one Bi, it has 4 N at 2.09 to 2.25 Å, where Al had 4 N at 1.84 to 1.92 Å. At a charge of 0, it has 4 N at 2.14 to 2.40 Å, where Al had 4 N at 1.84 to 1.92 Å, and one B atom has moved 0.7 Å away from the defect's site. At a charge of −1, with one unpaired electron and 62% of the atoms' spin on one Bi and one N, it has 4 N at 2.19 to 2.38 Å, where Al had 4 N at 1.84 to 1.92 Å. At a charge of −2, it has 4 N at 2.19 to 2.39 Å, where Al had 4 N at 1.84 to 1.92 Å, and lies 0.3 Å off the site.", "These energies put the crystal 135 meV per atom above its competing phases of other formulas, so it is taken as level with them, which narrows the chemical potentials' range or fixes them.", "At a charge of +1 the defect can capture an electron from the conduction-band bottom, which frees 2.97 eV. The atoms then move, by 1.4 amu^½ Å in mass-weighted distance, and give 0.74 eV to phonons, so the emission peaks at 2.23 eV. Of that relaxation, 0.24 eV is the correction for the cell's size, mostly for the ions' polarisation beyond it. The motion and its forces are only those within the cell. By the forces that set off that motion, the phonons' mean energy is 89 meV, and so the Huang–Rhys factor is 8.2. That makes the band 0.60 eV wide at half its height in the cold, and 0.62 eV at 300 K. The two states' parabolas cross 1.7 eV up, which is the classical barrier to capture without light. Any error in HSE06's gap passes into these energies. Stiff modes rule the phonons' mean energy, so the Huang–Rhys factor is a lower bound. The electron is taken from its band's edge, though by this method it first traps itself in this crystal, by perhaps 0.32 eV, which would lower the zero-phonon line by as much. In our tests of an earlier version of this method in GaN, emission peaks were 0.15 to 0.9 eV too low, or 4 to 26% of its gap.", "N₂ is taken as no richer than at 1000 K and 1 bar, and all else is at 0 K. No growth is in equilibrium with so unstable a crystal. ", "The size correction reaches 1.9 eV in the first supercell, so the energy at a charge of −4 is less sure. By this method, the last electron at a charge of −2 is bound hardly more deeply, if at all, than one that traps itself in the perfect crystal, which gains perhaps 0.32 eV with its self-interaction avoided. So it may belong or pass to the host, and that charge may not be stable. The charge −1 is stable by only 0.12 eV, which is within this method's error, so it may not be stable at all. HSE06 often makes so wide a gap too narrow, by a few tenths of an eV or, in the widest, by over 2 eV, so levels may lie further from one edge or both than is given, and one just inside the true gap may be missed. The edges' error also passes into the formation energies of charged states, and of those with a shallow or localised carrier.", "The chemical potentials rest on energies at 0 K in r²SCAN, by our DFT code, of the elements, the host and any competing phases, each relaxed within its symmetry and searched for lower magnetic states in small cells. Those phases were picked from lists of known and predicted crystals by earlier calculations and learned potentials' estimates, so one may have been missed. Unmeasured cells that seem to be only the host with a little of the guest weren't counted."], "on HSE06": ["Our DFT code then relaxed the perfect cell and seven of the defect's structures in HSE06, on the same lattice. The perfect cell's atoms moved by up to 0.01 Å, which gained 0.01 eV, and the defect's structures were given the same moves beforehand. The valence-band top and the gap of 5.04 eV are HSE06's by our DFT code for the crystal's own cell, whose atoms were relaxed likewise, but on a k-mesh and with its symmetry kept. That narrowed the gap by 0.04 eV.", "At each structure's end our DFT code searched for a lower electronic state, with the net spin free. The atoms were held in that search, so it can miss a state that is lower only once they have moved. For the states that count it found none more than 0.03 eV lower.", "With r²SCAN, VASP also relaxed the states that are stable or nearly so in a larger supercell, of 240 atoms whose images lie 14.4 Å apart, and corrected them likewise. That changed their energies by −0.11 eV at +2, −0.08 eV at +1, −0.14 eV at 0, −0.30 eV at −1, −0.48 eV at −2 and −0.26 eV at −3. HSE06 wasn't run in that cell, and its energies at those charges are given the same changes. A still larger cell might move a level by up to as much again, either way. Any other charge takes the change of the nearest one that was repeated, or of that one's earlier structure where the larger cell chose another.", "As the Fermi level rises through the gap, the defect's charge goes from +2 to +1, then 0, then −1, then −2. (+2/+1) lies 1.72 eV above the valence-band top and 3.33 eV below the conduction-band bottom. (+1/0) lies 1.99 eV above the valence-band top and 3.05 eV below the conduction-band bottom. (0/−1) lies 4.38 eV above the valence-band top and 0.66 eV below the conduction-band bottom. (−1/−2) lies 4.57 eV above the valence-band top and 0.47 eV below the conduction-band bottom.", "Counting from the valence-band top, the study from r²SCAN's energies, in HSE06's gap of 5.08 eV on r²SCAN's structure, has (+2/+1) at 1.62 eV; (+1/0) at 2.12 eV; (0/−1) at 4.49 eV; (−1/−2) at 4.73 eV.", "At a charge of +2, it has 4 N at 2.04 to 2.08 Å, where Al had 4 N at 1.84 to 1.92 Å. At a charge of +1, with one unpaired electron and 69% of the atoms' spin on three N and one Bi, it has 4 N at 2.09 to 2.23 Å, where Al had 4 N at 1.84 to 1.92 Å. At a charge of 0, it has 4 N at 2.12 to 2.40 Å, where Al had 4 N at 1.84 to 1.92 Å, and one B atom has moved 0.7 Å away from the defect's site. At a charge of −1, with one unpaired electron and 42% of the atoms' spin on one Bi and one N, it has 4 N at 2.14 to 2.41 Å, where Al had 4 N at 1.84 to 1.92 Å, and one B atom has moved 0.7 Å away from the defect's site. At a charge of −2, it has 4 N at 2.17 to 2.41 Å, where Al had 4 N at 1.84 to 1.92 Å, and lies 0.3 Å off the site.", "The defect's own relaxation in HSE06 gained 0.05 eV at +2, 0.03 eV at +1, 0.03 eV at 0, 0.03 eV at −1, 0.04 eV at −2, 0.04 eV at −3 and 0.03 eV at −4.", "At a charge of +1 the defect can capture an electron from the conduction-band bottom, which frees 3.05 eV. The atoms then move, by 1.5 amu^½ Å in mass-weighted distance, and give 0.79 eV to phonons, so the emission peaks at 2.26 eV. Of that relaxation, 0.23 eV is the correction for the cell's size, mostly for the ions' polarisation beyond it. The motion and its forces are only those within the cell. By the forces that set off that motion, the phonons' mean energy is 90 meV, and so the Huang–Rhys factor is 8.8. That makes the band 0.63 eV wide at half its height in the cold, and 0.65 eV at 300 K. The two states' parabolas cross 1.6 eV up, which is the classical barrier to capture without light. Any error in HSE06's gap passes into these energies. Stiff modes rule the phonons' mean energy, so the Huang–Rhys factor is a lower bound. This hybrid's light, as it's calculated here, wasn't checked against measurement.", "The charge −1 is stable by only 0.10 eV, which is within this method's error, so it may not be stable at all. In the study in r²SCAN, the last electron at a charge of −2 is bound hardly more deeply, if at all, than one that traps itself in the perfect crystal, which gains perhaps 0.32 eV with its self-interaction avoided. So it may belong or pass to the host, and that charge may not be stable. HSE06 often makes so wide a gap too narrow, by a few tenths of an eV or, in the widest, by over 2 eV, so levels may lie further from one edge or both than is given, and one just inside the true gap may be missed."], "on DD-RSH-CAM": ["Our DFT code then relaxed the perfect cell and seven of the defect's structures in DD-RSH-CAM, on the same lattice. The perfect cell's atoms hardly moved. The valence-band top and the gap of 5.89 eV are DD-RSH-CAM's by our DFT code for the crystal's own cell, whose atoms were relaxed likewise, but on a k-mesh and with its symmetry kept. That hardly changed the gap. DD-RSH-CAM's share of exact exchange falls from 100% at short range to 23% at long range, which is the inverse of the crystal's electronic permittivity, and is half way between at 0.3 Å.", "At each structure's end our DFT code searched for a lower electronic state, with the net spin free. The atoms were held in that search, so it can miss a state that is lower only once they have moved. For the states that count it found none more than 0.03 eV lower.", "With r²SCAN, VASP also relaxed the states that are stable or nearly so in a larger supercell, of 240 atoms whose images lie 14.4 Å apart, and corrected them likewise. That changed their energies by −0.11 eV at +2, −0.08 eV at +1, −0.14 eV at 0, −0.30 eV at −1, −0.48 eV at −2 and −0.26 eV at −3. DD-RSH-CAM wasn't run in that cell, and its energies at those charges are given the same changes. A still larger cell might move a level by up to as much again, either way. Any other charge takes the change of the nearest one that was repeated, or of that one's earlier structure where the larger cell chose another.", "As the Fermi level rises through the gap, the defect's charge goes from +2 to +1, then 0, then −1, then −2. (+2/+1) lies 2.21 eV above the valence-band top and 3.68 eV below the conduction-band bottom. (+1/0) lies 2.62 eV above the valence-band top and 3.28 eV below the conduction-band bottom. (0/−1) lies 4.95 eV above the valence-band top and 0.95 eV below the conduction-band bottom. (−1/−2) lies 5.18 eV above the valence-band top and 0.71 eV below the conduction-band bottom.", "Counting from the valence-band top, the study from r²SCAN's energies, in HSE06's gap of 5.1 eV, has (+2/+1) at 1.62 eV; (+1/0) at 2.12 eV; (0/−1) at 4.49 eV; (−1/−2) at 4.73 eV. That puts (+2/+1) 3.47 eV, (+1/0) 2.97 eV, (0/−1) 0.59 eV and (−1/−2) 0.35 eV below HSE06's conduction-band bottom.", "At a charge of +2, it has 4 N at 2.03 to 2.08 Å, where Al had 4 N at 1.84 to 1.92 Å. At a charge of +1, with one unpaired electron and 71% of the atoms' spin on three N and one Bi, it has 4 N at 2.09 to 2.24 Å, where Al had 4 N at 1.84 to 1.92 Å. At a charge of 0, it has 4 N at 2.11 to 2.42 Å, where Al had 4 N at 1.84 to 1.92 Å, and one B atom has moved 0.7 Å away from the defect's site. At a charge of −1, with one unpaired electron and 45% of the atoms' spin on one Bi and one N, it has 4 N at 2.15 to 2.42 Å, where Al had 4 N at 1.84 to 1.92 Å, and one B atom has moved 0.7 Å away from the defect's site. At a charge of −2, it has 4 N at 2.17 to 2.42 Å, where Al had 4 N at 1.84 to 1.92 Å, and lies 0.3 Å off the site, and 2 N atoms have moved 0.6 to 0.7 Å off their sites.", "The defect's own relaxation in DD-RSH-CAM gained 0.06 eV at +2, 0.05 eV at +1, 0.05 eV at 0, 0.04 eV at −1, 0.07 eV at −2, 0.06 eV at −3 and 0.05 eV at −4.", "At a charge of +1 the defect can capture an electron from the conduction-band bottom, which frees 3.28 eV. The atoms then move, by 1.4 amu^½ Å in mass-weighted distance, and give 0.82 eV to phonons, so the emission peaks at 2.46 eV. Of that relaxation, 0.24 eV is the correction for the cell's size, mostly for the ions' polarisation beyond it. The motion and its forces are only those within the cell. By the forces that set off that motion, the phonons' mean energy is 91 meV, and so the Huang–Rhys factor is 9.1. That makes the band 0.64 eV wide at half its height in the cold, and 0.66 eV at 300 K. The two states' parabolas cross 1.8 eV up, which is the classical barrier to capture without light. Any error in DD-RSH-CAM's gap passes into these energies. Stiff modes rule the phonons' mean energy, so the Huang–Rhys factor is a lower bound. This hybrid's light, as it's calculated here, wasn't checked against measurement.", "The charge −1 is stable by only 0.11 eV, which is within this method's error, so it may not be stable at all. In the study in r²SCAN, the last electron at a charge of −2 is bound hardly more deeply, if at all, than one that traps itself in the perfect crystal, which gains perhaps 0.32 eV with its self-interaction avoided. So it may belong or pass to the host, and that charge may not be stable."]}, "run_times": ["HSE06 single point, with a search for lower states, in our DFT code, 2 runs (96 atoms): 156 to 185 s each on 8 vCPUs (AMD EPYC, Intel Xeon).", "HSE06 relaxation, with a search for lower states, in our DFT code, 8 runs (96 atoms): 151 to 1,848 s each on 8 vCPUs (AMD EPYC, Intel Xeon).", "HSE06 band edges of the host in our DFT code (16 atoms): 18 s on 16 vCPUs (AMD EPYC).", "HSE06 relaxation of the host's own cell in our DFT code (16 atoms): 50 s on 8 vCPUs (AMD EPYC).", "HSE06 band edges of the host in our DFT code (16 atoms): 128 s on 8 vCPUs (Intel Xeon).", "DD-RSH-CAM single point, with a search for lower states, in our DFT code, 2 runs (96 atoms): 243 to 277 s each on 8 vCPUs (AMD EPYC, Intel Xeon).", "DD-RSH-CAM relaxation, with a search for lower states, in our DFT code, 8 runs (96 atoms): 151 to 1,644 s each on 8 vCPUs (AMD EPYC, Intel Xeon).", "DD-RSH-CAM band edges of the host in our DFT code (16 atoms): 27 s on 16 vCPUs (AMD EPYC).", "DD-RSH-CAM relaxation of the host's own cell in our DFT code (16 atoms): 93 s on 8 vCPUs (AMD EPYC).", "DD-RSH-CAM band edges of the host in our DFT code (16 atoms): 83 s on 8 vCPUs (AMD EPYC).", "HSE06 single point of a reference in our DFT code, 2 runs (1 to 2 atoms): 12 to 55 s each on 8 vCPUs (AMD EPYC, Intel Xeon).", "r²SCAN single point, with a search for lower states, in our DFT code, 6 runs (96 atoms): 30 to 131 s each on 8 vCPUs (AMD EPYC, Intel Xeon).", "r²SCAN single point of a reference in our DFT code, 2 runs (1 to 2 atoms): 3 to 7 s each on 8 vCPUs (AMD EPYC).", "G₀W₀ of the host in our DFT code (16 atoms): 20 s on 16 vCPUs (AMD EPYC).", "G₀W₀ of a doped supercell in our DFT code, 3 runs (96 atoms): 67 to 170 s each on 16 vCPUs (Intel Xeon)."]}